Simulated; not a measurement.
{"formula": "ZnO", "space_group": "P6_3mc", "property": "sound speeds, the Debye temperature, and rough estimates of the thermal conductivity", "method": {"name": "Christoffel's equation for sound, starting from the crystal as relaxed in PBEsol", "program": "dft", "run_in": "PBEsol", "by_quantity": ["Debye temperature, longitudinal speed of sound, transverse speed of sound: PBEsol, from the elastic constants"], "in_general": "The elastic constants, from strained cells in the ground state's own method, give the speeds and the Debye temperature. Cahill's model gives the conductivity of a glass, and Slack's formula a rough one for the crystal, with no scattering calculated and the anharmonicity guessed from Poisson's ratio. In our test on 51 measured crystals, with r²SCAN's elastic constants, Slack's was typically off by a factor of 2.6, either way. The ground state's own program gives the stresses. Our own scripts fit the elastic constants to them, and apply the published formulas."}, "values": {"longitudinal_sound_speed_of_a_polycrystal_in_km/s": 5.9, "shear_sound_speed_of_a_polycrystal_in_km/s": 2.66, "Debye_mean_of_the_sound_speeds_in_km/s": 3.0, "highest_sound_speed_in_any_direction_in_km/s": 6.14, "lowest_sound_speed_in_any_direction_in_km/s": 2.51, "acoustic_impedance_of_a_polycrystal_in_MRayl": 33.8, "Debye_temperature_from_the_elastic_constants_in_K": 392, "least_lattice_thermal_conductivity_at_300_K_by_Cahill's_model_in_W/(m_K)": 1.03, "lattice_thermal_conductivity_at_300_K_by_Slack's_formula_in_W/(m_K)": 4.0}, "structure": {"cell": {"a": 3.23, "c": 5.213}, "sites": [["Zn", "2b", "1/3", "2/3", 0], ["O", "2b", "1/3", "2/3", 0.379]], "relaxed_in": "PBEsol", "starting_structure": "a measured one from the Crystallography Open Database"}, "notes_on_the_results": {"notes": ["Sound, from the elastic constants by the DFT code's PBEsol: in a polycrystal 5.90 km/s lengthwise and 2.66 in shear, from a bulk modulus of 145 GPa, a shear modulus of 40.7 GPa and a density of 5.74 g/cm³. Its acoustic impedance is 33.8 MRayl.", "The three waves' speeds in km/s are 5.95, 2.64 and 2.51 along a; 6.14, 2.51 and 2.51 along c. Over all directions they range from 2.51 to 6.14.", "Debye temperature: 392 K, from a mean speed of 3.00 km/s, which is over the single crystal's directions and weights the slowest waves most.", "Cahill's model gives 1.03 W/(m K) at 300 K for the conductivity that its lattice would have as a glass, which is roughly the least that it could have.", "Slack's formula gives 4 W/(m K) at 300 K, for 4 atoms in the primitive cell and a Grüneisen parameter of 2.33, which is only guessed from Poisson's ratio, 0.37. No scattering of phonons was calculated."]}, "run_times": {"this_calculation": ["PBEsol relaxation in a fixed cell for the elastic constants, 4 runs (4 atoms, 1,352 k-points): from 11 s (3 steps) to 2.0 min (4 steps) on 4 vCPUs (Intel Xeon), summing to 3.5 min."]}}